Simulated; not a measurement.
{"formula": "Hf2IrGe", "space_group": "P2_1/m", "property": "orbital make-up of the electronic states", "method": {"name": "r²SCAN, with Löwdin's projections of the states", "program": "our DFT code", "known_error": "In our tests on 61 crystals, our DFT code and VASP agreed within 0.05 eV on a centre and 1 point on a share nine times in ten, but another choice of orbitals often changes a share by 10 to 60% of itself, and typically moves a centre by 0.1 eV, or by 0.3 for an early metal's d and 0.7 for a metal's p."}, "notes": ["Our DFT code projects the states on free atoms' orbitals, made orthogonal by Löwdin's method, and our own script averages over energy, so counts and shares are approximate.", "A shell's centre is the mean energy of the middle 80% of its filled states, over all its element's atoms, and its marks are the means around their 10% and 90% points. Its count includes its share of the bonds, so a formally empty shell has one too.", "Energies are from the Fermi level, and states are counted down to −12 eV, or −17 for Hf 5d, Ge 4s and Ge 4p. A shell may have gaps between its marks, so its centre is a mean and needn't be a level. Weight in a distant band can pull a mark far out, and the centre too.", "Densities of states are of both spins, and are converged to about 5%, except beside narrow peaks and in dips. Those at the Fermi level are averaged over about 0.1 eV, so beside a steep edge they take in its tail.", "The rest of the states lies in shells that aren't named, such as most elements' outer s, or in no orbital, as between the atoms. Most metals' empty p shells aren't projected on, so their neighbours' counts and shares take in part of that weight.", "These states are calculated without spin–orbit coupling, which would split Hf 5d and Ir 5d."], "structure": {"cell": {"a": 5.373, "b": 3.982, "c": 7.472, "beta": 110.23}, "sites": [["Hf", "2e", 0.1831, 0.25, 0.4125], ["Hf", "2e", 0.7372, 0.25, 0.9391], ["Ir", "2e", 0.1287, 0.25, 0.7887], ["Ge", "2e", 0.6097, 0.25, 0.2934]], "relaxed_in": "r²SCAN", "starting_structure": "a calculated one from the Alexandria database"}, "values": {"filled_shells": {"Hf 5d": {"electrons_per_atom": 2.9, "centre_eV": -2.73, "lower_mark_eV": -6.1, "upper_mark_eV": -0.4}, "Ir 5d": {"electrons_per_atom": 7.9, "centre_eV": -3.49, "lower_mark_eV": -4.8, "upper_mark_eV": -1.8}, "Ge 4s": {"electrons_per_atom": 1.4, "centre_eV": -9.32, "lower_mark_eV": -10.5, "upper_mark_eV": -3.8}, "Ge 4p": {"electrons_per_atom": 3.2, "centre_eV": -3.39, "lower_mark_eV": -6.0, "upper_mark_eV": -0.9}}, "states_at_the_fermi_level_per_eV_per_atom": 0.66, "mean_states_per_eV_per_atom_in_ranges_from_the_fermi_level": {"−1.5 to 0 eV": 0.58, "−0.3 to 0 eV": 0.61, "0 to 0.3 eV": 0.62, "0 to 1.5 eV": 0.55}, "shares_at_the_fermi_level_percent": {"Hf 5d": 64, "Ir 5d": 11, "Ge 4p": 11, "Ge 4s": 1, "the rest": 13}, "states_at_the_fermi_level_per_eV_per_atom_of_its_element": {"Hf 5d": 0.84, "Ir 5d": 0.3, "Ge 4s": 0.014, "Ge 4p": 0.29}}, "ground_state": {"method": "r²SCAN", "program": "our DFT code", "energy_above_hull_meV_per_atom": 24, "magnetic_order": "none"}, "notes_on_the_results": {"notes": ["Within 1.5 eV of the Fermi level the density of states, per eV and atom and averaged over about 0.1 eV, is highest (0.81) at the lower end of that range. Within 1.5 eV of the Fermi level it is lowest (0.36) at −0.65 eV.", "The remaining notes are on the crystal's structure and ground state.", "The crystal lies 24 meV per atom above another structure of this formula, one from our own calculations in space group Pmmn."]}, "run_times": {"this_property": ["Our DFT code, r²SCAN single point with density of states (8 atoms, 315 k-points, 2,210-point k-mesh for the density of states): 45 s on 16 vCPUs (AMD EPYC)."]}}